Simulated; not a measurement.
{"formula": "HgIn2Te4", "space_group": "I-42m", "property": "relaxed structure and ground state", "method": {"name": "r²SCAN", "program": "ABINIT 10.8.3", "in_general": "The crystal is relaxed with density functional theory in ABINIT, a plane-wave PAW code, using r²SCAN, a meta-GGA functional, with spin. DFT starts from a learned potential's guess (PET-MAD or PET-OMat) where that lies near the starting structure, and from the starting structure too where the guess goes far. A few collinear magnetic orders are tried wherever a moment survives, and the relaxation keeps the starting symmetry unless such an order lowers it. All this is at 0 K, for perfectly ordered crystals, without zero-point energy, spin–orbit coupling, a Hubbard U or long-range dispersion forces. ABINIT's PAW files are the JTH set, which was made with PBE.", "caveats": ["Spin–orbit coupling, which is left out, may narrow this gap. In our tests on 257 tellurides, pooled over methods from PBE and r²SCAN to hybrids and G₀W₀, it took 0.2 eV off the gap in the median, and up to 0.6.", "Two orderings of Hg and In have been reported. This is the one in I-42m, and the one in I-4 is calculated apart."]}, "values": {"volume_Å3_per_atom": 36.0, "density_g_per_cm3": 6.2, "formation_energy_eV_per_atom": -0.407, "band_gap_eV": 0.83, "least_direct_gap_eV": 0.83, "magnetic_order": "none"}, "structure": {"cell": {"a": 6.264, "c": 12.846}, "sites": [["Hg", "2a", 0, 0, 0], ["In", "4d", 0, 0.5, 0.25], ["Te", "8i", 0.277, 0.277, 0.1149]], "relaxed_in": "r²SCAN", "starting_structure": "a guess, made by ordering Hg and In as in a defect stannite, in the cell of an entry of the Crystallography Open Database", "before_relaxation": {"space_group": "I-42m", "cell": {"a": 6.186, "c": 12.37}, "sites": [["Hg", "2a", 0, 0, 0], ["In", "4d", 0, 0.5, 0.25], ["Te", "8i", 0.273, 0.273, 0.113]]}}, "notes_on_the_results": {"notes": ["Relaxed HgIn₂Te₄: space group I-42m, 7 atoms in the primitive cell, 36.00 Å³ per atom, 6.20 g/cm³", "Neighbours: Hg has 4 Te at 2.86 Å [HgTe₄ tetrahedron, angles 105 to 118°]. In has 4 Te at 2.82 Å [InTe₄ tetrahedron, angles 104 to 112°]. Te has 2 In at 2.82 Å and 1 Hg at 2.86 Å.", "Formation energy: −0.407 eV per atom, from solid Hg (space group R-3m), fcc In (space group Fm-3m) and trigonal Te (space group P3_121).", "Magnetism: no moments survive from a start with parallel spins.", "Band gap (r²SCAN): 0.83 eV, direct, at Γ. Spin–orbit coupling, which is left out, may narrow this gap. In our tests on 257 tellurides, pooled over methods from PBE and r²SCAN to hybrids and G₀W₀, it took 0.2 eV off the gap in the median, and up to 0.6."]}, "run_times": {"this_calculation": ["The learned potential PET-MAD, first guess at the structure, which DFT may not use (7 atoms): 16 s on 4 vCPUs (AMD EPYC).", "ABINIT, r²SCAN single point, 2 runs (7 atoms): 1.9 min (16 k-points, spin-polarised, light settings) and 2.2 min (128 k-points) on 16 vCPUs (AMD EPYC).", "The learned potential PET-OMat, finite-difference Hessian to precondition DFT's relaxation, 2 runs (7 atoms): 10 s each on 4 vCPUs (AMD EPYC).", "ABINIT, r²SCAN relaxation, 2 runs (7 atoms, 3 steps): 5.5 min (36 k-points) and 5.7 min (75 k-points) on 16 vCPUs (AMD EPYC).", "ABINIT, r²SCAN single point with band energies (7 atoms, 75 k-points, bands at 93 k-points): 3.1 min on 16 vCPUs (AMD EPYC).", "Together these used 4.9 vCPU-hours."]}}